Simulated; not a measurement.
{"formula": "Mn3SiN", "space_group": "Cmcm", "property": "relaxed structure and formation energy", "method": {"name": "r²SCAN", "program": "dft", "known_error": "On magnetic metals in our tests, it missed measured formation enthalpies by 0.08 eV per atom and volumes by 2% on average. Its competing phases and elements may have used any of our builds. Put on one zero, their energies agreed within 0.13 meV per atom in nine of ten, but about one magnetic run in fifty ended in another state."}, "notes": ["A learned potential took the relaxation's first steps, and DFT finished it. No distortion of lower symmetry was looked for, except any that an order of spins or orbitals brings, so the crystal may be unstable against one.", "The hull is built from a list of measured and predicted phases of these elements, in the same method. Most of those were relaxed by a learned potential and then loosely by DFT, which in a few left the potential's cell as it was.", "In our tests the cohesive energies of 22 transition metals missed by 0.4 eV per atom on average, and a compound carries its elements' errors in proportion.", "The states at the Fermi level are averaged over about 0.1 eV.", "A label such as Mn1 counts that element's sites, in the structure's order.", "Our list of phases has no other structure of this formula, so none was compared.", "r²SCAN can give a metal moments that are too large, or that the real one lacks, and can choose the wrong order."], "caution": "Some of these results are doubtful; see the notes after them.", "values": {"formation_energy_eV_per_atom": -0.442, "energy_above_hull_meV_per_atom": 91, "cohesive_energy_eV_per_atom": 4.27, "band_gap_eV": 0.0, "states_at_fermi_level_per_eV_per_atom": 0.47, "unenhanced_sommerfeld_coefficient_mJ_per_K2_per_mol_of_atoms": 1.11, "density_g_per_cm3": 6.05, "volume_Å3_per_atom": 11.36, "magnetic_order": "antiferromagnetic", "kind_of_order_is_decided_in_this_method": true, "net_moment_μB_per_formula_unit": 0.0, "dimensions_of_bonding": 3, "is_polar": false, "nearest_neighbours_Å": {"Mn–N": 1.95, "Mn–Si": 2.49}, "neighbours": {"Mn1": "2 N at 1.95 Å (154° apart), 2 Si at 2.49 Å and 10 Mn (4 at 2.77, 4 at 2.85 and 2 at 2.90 Å)", "Mn2": "2 N at 2.03 Å (91° apart), 3 Si (2 at 2.49 and 1 at 2.53 Å) and 10 Mn at 2.77 to 3.04 Å", "Si": "8 Mn (6 at 2.49 and 2 at 2.53 Å) and 2 Si at 2.90 Å", "N": "6 Mn (2 at 1.95 and 4 at 2.03 Å) [NMn₆ octahedron]"}, "lowest_mixture_of_other_formulas": [{"formula": "Mn3Si", "space_group": "I4/mmm", "share_of_atoms": 0.48, "formation_energy_eV_per_atom": -0.283, "structure_is_from": "our own calculations"}, {"formula": "MnSiN2", "space_group": "I-42d", "share_of_atoms": 0.32, "formation_energy_eV_per_atom": -1.047, "structure_is_from": "our own calculations"}, {"formula": "Mn4N", "space_group": "Pm-3m", "share_of_atoms": 0.2, "formation_energy_eV_per_atom": -0.31, "structure_is_from": "the Materials Project"}], "energy_above_that_mixture_meV_per_atom": 91}, "structure": {"cell": {"a": 2.902, "b": 10.312, "c": 7.593}, "sites": [["Mn", "4c", 0, 0.0426, 0.25], ["Mn", "8f", 0, 0.3678, 0.0499], ["Si", "4c", 0, 0.7384, 0.25], ["N", "4a", 0, 0, 0]], "relaxed_in": "r²SCAN", "before_relaxation": {"source": "a calculated one from the Open Quantum Materials Database", "space_group": "Cmcm", "cell": {"a": 2.876, "b": 9.94, "c": 7.419}, "sites": [["Mn", "4c", 0, 0.0457, 0.25], ["Mn", "8f", 0, 0.3655, 0.0394], ["Si", "4c", 0, 0.7464, 0.25], ["N", "4a", 0, 0, 0]]}}, "notes_on_the_results": {"notes": ["The formation energy is relative to antiferromagnetic δ-Mn (lower in r²SCAN than its usual form), diamond Si and N₂ molecules.", "In its magnetic order, a distortion strains the crystal by up to 0.7% and shifts atoms by up to 0.05 Å, which is averaged out in the structure that is given."]}, "run_times": {"relaxation_and_ground_state": ["The learned potential PET-OMat, first guess at the structure, which DFT may not use (10 atoms): 8 s on 4 vCPUs (AMD EPYC).", "r²SCAN single point, 8 runs (10 atoms): from 11 s (96 k-points, spin-polarised) to 37 s (432 k-points, spin-polarised, light settings) on 4 vCPUs (AMD EPYC), summing to 3.0 min.", "r²SCAN single point, 17 runs (spin-polarised): from 7 s (20 atoms, 216 k-points, light settings) to 33 s (20 atoms, 432 k-points) on 16 vCPUs, summing to 3.6 min.", "r²SCAN relaxation, 5 runs (spin-polarised): from 18 s (10 atoms, 432 k-points, 7 steps) to 52 s (20 atoms, 432 k-points, 6 steps) on 16 vCPUs (AMD EPYC), summing to 2.3 min.", "r²SCAN single point with band energies (20 atoms, 432 k-points, bands at 309 k-points, spin-polarised): 58 s on 16 vCPUs (Intel Xeon).", "Together these used 2.0 vCPU-hours."]}}